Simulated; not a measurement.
{"formula": "BiMnO4", "space_group": "I4_1/a", "property": "band gap", "method": {"name": "HSE06, without phonons or spin–orbit coupling, but for the values that name the coupling", "program": "dft", "known_error": "In our tests on 44 magnetic insulators of 3d metals, HSE06 missed the measured gap, mostly an edge of absorption, by 0.7 eV on average, and was usually too wide."}, "notes": ["Whether the gap is direct is judged in the zone of the magnetic cell, which is twice as large as the crystal's primitive cell and folds its bands.", "That is with the moments along c, and is only an estimate, since a magnet's band edges may be other states in the two methods.", "The remaining notes are on the crystal's structure and ground state.", "r²SCAN+U can choose the wrong magnetic order, or give one to a crystal that really has none."], "caution": "The crystal's structure or ground state is in some doubt; see the notes after the results.", "values": {"band_gap_eV": 2.14, "gap_type": "indirect", "least_direct_gap_eV": 2.19, "band_gap_with_spin_orbit_eV": 2.06, "sizes_of_the_largest_moments_within_atomic_spheres_μB": {"Mn": 1.6}}, "structure": {"origin_choice": 2, "cell": {"a": 5.066, "c": 11.721}, "sites": [["Bi", "4a", 0, 0.25, 0.125], ["Mn", "4b", 0, 0.25, 0.625], ["O", "16f", 0.1369, 0.001, 0.2986]], "relaxed_in": "r²SCAN+U (U = 1.7 eV on Mn)", "starting_structure": "a calculated one from the Open Quantum Materials Database"}, "ground_state": {"method": "r²SCAN+U", "program": "dft", "energy_above_hull_meV_per_atom": 188, "band_gap_eV": 1.15, "band_gap_with_spin_orbit_eV": 1.07, "magnetic_order": "antiferromagnetic"}, "notes_on_the_results": {"notes": ["The gap with spin–orbit coupling is HSE06's, less the 0.08 eV that the coupling takes from the gap in r²SCAN+U on this structure.", "The remaining notes are on the crystal's structure and ground state.", "Another structure of this formula, one built by analogy with a form of BiVO₄, in space group I4_1/amd, lies 14 meV per atom below the crystal."]}, "run_times": {"this_property": ["HSE06 single point with band energies (24 atoms, 3×3×3 k-mesh, bands at 10 k-points, spin-polarised): 88 s on 16 vCPUs (Intel Xeon)."]}}